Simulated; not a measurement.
{"formula": "K3YF6", "space_group": "P2_1/c", "property": "the electronic and static permittivities, Born charges and optical vibrations at Γ", "method": {"name": "the dielectric response, starting from the crystal as relaxed in B3LYP", "program": "our DFT code", "run_in": "B3LYP", "as_run": ["Our DFT code calculated the response to a field and the vibrations at Γ by perturbation theory in B3LYP, for the relaxed crystal. The force constants come from a coarser k-mesh than usual, and are corrected by the change that r²SCAN shows between the two."], "by_quantity": ["birefringence: B3LYP, of the electrons alone, at long wavelengths; in size", "refractive index: B3LYP, of the electrons alone, at long wavelengths"], "in_general": "Perturbation theory gives the electronic permittivity and, except in most magnets, the Born charges. Where it can't take the ground state's functional, another stands in. Harmonic vibrations give the ions' part. Against measurements, r²SCAN's electronic permittivity was typically 5% off (HSE06's 2%), at worst 31% high or 66% low, and the top frequency 3%. Across 120 crystals, r²SCAN's static permittivity was typically 4% off below 20, and 21% above. Our DFT code gives the electrons' response and force constants. A repeat uses VASP. Our own scripts take slopes where runs give only forces or Berry phases, impose symmetry and sum rules, find the modes, and apply Gonze and Lee's formulas."}, "notes": ["Our DFT code calculated the response to a field and the vibrations at Γ by perturbation theory in B3LYP, for the relaxed crystal. The force constants come from a coarser k-mesh than usual, and are corrected by the change that r²SCAN shows between the two."], "caution": "Some of these results are doubtful; see the notes after them.", "structure": {"cell": {"a": 6.383, "b": 6.621, "c": 11.067, "beta": 124.3}, "sites": [["K", "2a", 0, 0, 0], ["K", "4e", 0.2244, 0.0506, 0.7423], ["Y", "2d", 0.5, 0, 0.5], ["F", "4e", 0.1736, 0.1788, 0.4504], ["F", "4e", 0.2517, 0.7339, 0.4226], ["F", "4e", 0.3971, 0.0642, 0.2787]], "relaxed_in": "B3LYP", "starting_structure": "a calculated one from the Materials Project"}, "values": {"electronic_permittivity": 1.87, "static_permittivity": null, "refractive_index": 1.369, "birefringence": 0.007, "lowest_optical_vibration_at_Γ_in_cm⁻¹": 35, "highest_vibration_at_Γ_without_the_longitudinal_shift_in_cm⁻¹": 454, "highest_vibration_at_Γ_with_the_longitudinal_shift_in_cm⁻¹": 459}, "notes_on_the_results": {"notes": ["Electronic permittivity ε∞, with the ions held: 1.87 along b, and from 1.86 to 1.88 in the plane of a and c, with a mean of 1.87. Well below the gap and above the vibrations, the mean gives a refractive index of 1.369, and the birefringence is 0.007.", "Born charges in e, as means over directions: K1 +1.18, K2 +1.15, Y +3.32, F1 −1.13 (principal values −1.60, −0.92 and −0.89), F2 −1.13 (principal values −1.62, −0.91 and −0.86), F3 −1.13 (principal values −1.57, −0.97 and −0.84).", "The static permittivity is too unsure to count as a result. It rests on a polar vibration so soft, at 35 cm⁻¹, that a small error in the forces would change it by more than a fifth. As calculated, the static permittivity would be 7.63 along b, and from 6.64 to 22.0 in the plane of a and c, with a mean of 12.1. The polar vibrations' mean frequency, weighted by what each adds and taken over inverse squares, is only roughly 44 cm⁻¹.", "Optical vibrations at Γ, without the longitudinal shift, run from 35 to 454 cm⁻¹, and number 57. The lowest one's kinetic energy is 60% F, 24% K and 16% Y, and the highest one's 100% F. With the field that a long polar wave brings, the highest frequency in any direction is 459 cm⁻¹, and that vibration's kinetic energy is 70% F and 27% Y."], "on_the_method": {"caveats": ["The static permittivity is too unsure to count as a result. It rests on a polar vibration so soft, at 35 cm⁻¹, that a small error in the forces would change it by more than a fifth."]}}, "run_times": {"this_calculation": ["Our DFT code, B3LYP DFPT Γ-point phonons with their ground state (20 atoms, 12 k-points): 27 min on 16 vCPUs (AMD EPYC).", "Our DFT code, r²SCAN DFPT Γ-point phonons with their ground state, 2 runs (20 atoms): 23 s (24 k-points) and 26 s (12 k-points) on 16 vCPUs.", "Our DFT code, B3LYP single point (20 atoms, 8 k-points): 18 s on 16 vCPUs (Intel Xeon).", "Our DFT code, B3LYP DFPT permittivity and Born charges with their ground state (20 atoms, 8 k-points): 3.5 min on 16 vCPUs (AMD EPYC).", "Together these used 8.5 vCPU-hours."]}}